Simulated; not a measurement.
{"series": "Core levels after adsorption of SiF2 on bare silicides and aluminides", "what_changes": "the compound", "about": "These values are gathered from the members' own records, and the series may have further members that aren't given here. A pair of members is compared in the methods that have both. The methods disagree on it if two put it in opposite orders, each by more than any stated margin, and it's otherwise too close to tell if one is within that margin. Signs are counted likewise. A percentage is null where the mean size is within the margin. Agreement between methods doesn't show that they're right.", "quantities": [{"quantity": "Si 2p3/2 binding energy from the Fermi level, in eV", "methods_and_checks": ["Plane-wave PAW DFT in VASP 6.6.1, as the difference of total energies with and without a core hole, corrected on a surface for the hole's periodic images. Each functional takes the same structure, which r²SCAN+rVV10 in our DFT code relaxed, mostly from a learned potential's proposal. Each element's binding energies are tied to one measured line, so the functionals' agreement on their size shows little, and it's their changes between members that test them. The runs have a frozen core, and on our test molecules r²SCAN's 2p shifts of Al, Si, P and S were on average 6 to 7% larger than all-electron PySCF's, by up to 0.6 eV, and some metals' were off by as large a share or more. A small shift whose initial- and final-state parts nearly cancel can be off by a larger one. A member with unlike atoms of an element gives the sort that its note names. Unless the quantity names an element, that atom can be of another element from one member to the next, as the one that binds comes first. Outside metals each face has its own zero, its vacuum level, so a change of binding energy between faces includes that of their potentials, and spectra wouldn't show it as it stands. Members can differ in their site and coverage, and their own records have the known errors."], "members": [{"member": "bare C54-TiSi₂(001)", "note": "2p3/2 of Si in SiF2, bonded to 2 F, and to 2 Si of the surface; its sort is unchecked against measurements", "r²SCAN": 100.74, "RPBE": 100.72, "PBEsol": 100.76}, {"member": "bare CoSi₂(111), ending in a Si–Co–Si trilayer", "note": "2p3/2 of Si in SiF2, bonded to 2 F, and to Co and Si of the surface; its sort is unchecked against measurements", "r²SCAN": 101.12, "RPBE": 101.09, "PBEsol": 101.14}, {"member": "bare NiSi(010), in the setting Pnma, whose b is the shortest axis", "note": "2p3/2 of Si in SiF2, bonded to 2 F, and to 2 Si of the surface; its sort is unchecked against measurements", "r²SCAN": 101.01, "RPBE": 100.96, "PBEsol": 100.99}, {"member": "bare NiAl(110)", "note": "2p3/2 of Si in SiF2, bonded to 2 F, and to 2 Ni of the surface; its sort is unchecked against measurements", "r²SCAN": 100.92, "RPBE": 100.9, "PBEsol": 100.94}, {"member": "bare RuAl(110)", "note": "2p3/2 of Si in SiF2, bonded to 2 F, and to 2 Ru of the surface; its sort is unchecked against measurements", "r²SCAN": 100.31, "RPBE": 100.32, "PBEsol": 100.34}], "agreement": {"margin": 0.1, "all methods": {"on_each_member's_sign": {"agree": 5, "disagree": 0}, "on_each_pair's_order": {"agree": 9, "disagree": 0, "too_close_to_tell": 1}}, "RPBE against r²SCAN": {"on_each_member's_sign": {"agree": 5, "disagree": 0}, "on_each_pair's_order": {"agree": 9, "disagree": 0, "too_close_to_tell": 1}, "mean_difference": -0.022, "mean_absolute_difference_as_percent_of_the_mean_size": 0.0, "mean_absolute_difference_in_changes_between_members_as_percent_of_their_mean_size": 6.9}, "PBEsol against r²SCAN": {"on_each_member's_sign": {"agree": 5, "disagree": 0}, "on_each_pair's_order": {"agree": 9, "disagree": 0, "too_close_to_tell": 1}, "mean_difference": 0.014, "mean_absolute_difference_as_percent_of_the_mean_size": 0.0, "mean_absolute_difference_in_changes_between_members_as_percent_of_their_mean_size": 5.3}}}, {"quantity": "shift from free SiF2's Si bonded to 2 F, in eV", "methods_and_checks": ["Plane-wave PAW DFT in VASP 6.6.1, as the difference of total energies with and without a core hole, corrected on a surface for the hole's periodic images. Each functional takes the same structure, which r²SCAN+rVV10 in our DFT code relaxed, mostly from a learned potential's proposal. Each element's binding energies are tied to one measured line, so the functionals' agreement on their size shows little, and it's their changes between members that test them. The runs have a frozen core, and on our test molecules r²SCAN's 2p shifts of Al, Si, P and S were on average 6 to 7% larger than all-electron PySCF's, by up to 0.6 eV, and some metals' were off by as large a share or more. A small shift whose initial- and final-state parts nearly cancel can be off by a larger one. A member with unlike atoms of an element gives the sort that its note names. Unless the quantity names an element, that atom can be of another element from one member to the next, as the one that binds comes first. Outside metals each face has its own zero, its vacuum level, so a change of binding energy between faces includes that of their potentials, and spectra wouldn't show it as it stands. Members can differ in their site and coverage, and their own records have the known errors."], "members": [{"member": "bare C54-TiSi₂(001)", "note": "2p3/2 of Si in SiF2, bonded to 2 F, and to 2 Si of the surface; counted from free SiF2's Si bonded to 2 F; its sort is unchecked against measurements", "r²SCAN": -5.7, "RPBE": -5.66, "PBEsol": -5.58}, {"member": "bare CoSi₂(111), ending in a Si–Co–Si trilayer", "note": "2p3/2 of Si in SiF2, bonded to 2 F, and to Co and Si of the surface; counted from free SiF2's Si bonded to 2 F; its sort is unchecked against measurements", "r²SCAN": -3.79, "RPBE": -3.89, "PBEsol": -3.85}, {"member": "bare NiSi(010), in the setting Pnma, whose b is the shortest axis", "note": "2p3/2 of Si in SiF2, bonded to 2 F, and to 2 Si of the surface; counted from free SiF2's Si bonded to 2 F; its sort is unchecked against measurements", "r²SCAN": -4.48, "RPBE": -4.54, "PBEsol": -4.47}, {"member": "bare NiAl(110)", "note": "2p3/2 of Si in SiF2, bonded to 2 F, and to 2 Ni of the surface; counted from free SiF2's Si bonded to 2 F; its sort is unchecked against measurements", "r²SCAN": -4.46, "RPBE": -4.52, "PBEsol": -4.43}, {"member": "bare RuAl(110)", "note": "2p3/2 of Si in SiF2, bonded to 2 F, and to 2 Ru of the surface; counted from free SiF2's Si bonded to 2 F; its sort is unchecked against measurements", "r²SCAN": -5.15, "RPBE": -5.14, "PBEsol": -5.05}], "agreement": {"margin": 0.1, "all methods": {"on_each_member's_sign": {"agree": 5, "disagree": 0}, "on_each_pair's_order": {"agree": 9, "disagree": 0, "too_close_to_tell": 1}}, "RPBE against r²SCAN": {"on_each_member's_sign": {"agree": 5, "disagree": 0}, "on_each_pair's_order": {"agree": 9, "disagree": 0, "too_close_to_tell": 1}, "mean_difference": -0.034, "mean_absolute_difference_as_percent_of_the_mean_size": 1.1, "mean_absolute_difference_in_changes_between_members_as_percent_of_their_mean_size": 7.8}, "PBEsol against r²SCAN": {"on_each_member's_sign": {"agree": 5, "disagree": 0}, "on_each_pair's_order": {"agree": 9, "disagree": 0, "too_close_to_tell": 1}, "mean_difference": 0.04, "mean_absolute_difference_as_percent_of_the_mean_size": 1.4, "mean_absolute_difference_in_changes_between_members_as_percent_of_their_mean_size": 10.0}}}, {"quantity": "F 1s binding energy from the Fermi level, in eV", "methods_and_checks": ["Plane-wave PAW DFT in VASP 6.6.1, as the difference of total energies with and without a core hole, corrected on a surface for the hole's periodic images. Each functional takes the same structure, which r²SCAN+rVV10 in our DFT code relaxed, mostly from a learned potential's proposal. Each element's binding energies are tied to one measured line, so the functionals' agreement on their size shows little, and it's their changes between members that test them. The runs have a frozen core, and on our test molecules r²SCAN's 2p shifts of Al, Si, P and S were on average 6 to 7% larger than all-electron PySCF's, by up to 0.6 eV, and some metals' were off by as large a share or more. A small shift whose initial- and final-state parts nearly cancel can be off by a larger one. A member with unlike atoms of an element gives the sort that its note names. Unless the quantity names an element, that atom can be of another element from one member to the next, as the one that binds comes first. Outside metals each face has its own zero, its vacuum level, so a change of binding energy between faces includes that of their potentials, and spectra wouldn't show it as it stands. Members can differ in their site and coverage, and their own records have the known errors."], "members": [{"member": "bare C54-TiSi₂(001)", "note": "1s of F in SiF2, bonded to Si, and to Ti of the surface; its sort is unchecked against measurements", "r²SCAN": 686.03, "RPBE": 685.87, "PBEsol": 685.97}, {"member": "bare CoSi₂(111), ending in a Si–Co–Si trilayer", "note": "1s of F in SiF2, bonded to Si; its sort is unchecked against measurements", "r²SCAN": 685.64, "RPBE": 685.6, "PBEsol": 685.68}, {"member": "bare NiSi(010), in the setting Pnma, whose b is the shortest axis", "note": "1s of F in SiF2, bonded to Si; its sort is unchecked against measurements", "r²SCAN": 685.64, "RPBE": 685.56, "PBEsol": 685.6}, {"member": "bare NiAl(110)", "note": "1s of F in SiF2, bonded to Si; its sort is unchecked against measurements", "r²SCAN": 685.5, "RPBE": 685.44, "PBEsol": 685.51}, {"member": "bare RuAl(110)", "note": "1s of F in SiF2, bonded to Si; its sort is unchecked against measurements", "r²SCAN": 684.93, "RPBE": 684.89, "PBEsol": 684.94}], "agreement": {"margin": 0.1, "all methods": {"on_each_member's_sign": {"agree": 5, "disagree": 0}, "on_each_pair's_order": {"agree": 8, "disagree": 0, "too_close_to_tell": 2}}, "RPBE against r²SCAN": {"on_each_member's_sign": {"agree": 5, "disagree": 0}, "on_each_pair's_order": {"agree": 9, "disagree": 0, "too_close_to_tell": 1}, "mean_difference": -0.076, "mean_absolute_difference_as_percent_of_the_mean_size": 0.0, "mean_absolute_difference_in_changes_between_members_as_percent_of_their_mean_size": 12.0}, "PBEsol against r²SCAN": {"on_each_member's_sign": {"agree": 5, "disagree": 0}, "on_each_pair's_order": {"agree": 8, "disagree": 0, "too_close_to_tell": 2}, "mean_difference": -0.008, "mean_absolute_difference_as_percent_of_the_mean_size": 0.0, "mean_absolute_difference_in_changes_between_members_as_percent_of_their_mean_size": 10.7}}}, {"quantity": "shift from free SiF2's F bonded to Si, in eV", "methods_and_checks": ["Plane-wave PAW DFT in VASP 6.6.1, as the difference of total energies with and without a core hole, corrected on a surface for the hole's periodic images. Each functional takes the same structure, which r²SCAN+rVV10 in our DFT code relaxed, mostly from a learned potential's proposal. Each element's binding energies are tied to one measured line, so the functionals' agreement on their size shows little, and it's their changes between members that test them. The runs have a frozen core, and on our test molecules r²SCAN's 2p shifts of Al, Si, P and S were on average 6 to 7% larger than all-electron PySCF's, by up to 0.6 eV, and some metals' were off by as large a share or more. A small shift whose initial- and final-state parts nearly cancel can be off by a larger one. A member with unlike atoms of an element gives the sort that its note names. Unless the quantity names an element, that atom can be of another element from one member to the next, as the one that binds comes first. Outside metals each face has its own zero, its vacuum level, so a change of binding energy between faces includes that of their potentials, and spectra wouldn't show it as it stands. Members can differ in their site and coverage, and their own records have the known errors."], "members": [{"member": "bare C54-TiSi₂(001)", "note": "1s of F in SiF2, bonded to Si, and to Ti of the surface; counted from free SiF2's F bonded to Si; its sort is unchecked against measurements", "r²SCAN": -3.42, "RPBE": -3.51, "PBEsol": -3.39}, {"member": "bare CoSi₂(111), ending in a Si–Co–Si trilayer", "note": "1s of F in SiF2, bonded to Si; counted from free SiF2's F bonded to Si; its sort is unchecked against measurements", "r²SCAN": -2.28, "RPBE": -2.39, "PBEsol": -2.33}, {"member": "bare NiSi(010), in the setting Pnma, whose b is the shortest axis", "note": "1s of F in SiF2, bonded to Si; counted from free SiF2's F bonded to Si; its sort is unchecked against measurements", "r²SCAN": -2.86, "RPBE": -2.95, "PBEsol": -2.88}, {"member": "bare NiAl(110)", "note": "1s of F in SiF2, bonded to Si; counted from free SiF2's F bonded to Si; its sort is unchecked against measurements", "r²SCAN": -2.89, "RPBE": -2.99, "PBEsol": -2.9}, {"member": "bare RuAl(110)", "note": "1s of F in SiF2, bonded to Si; counted from free SiF2's F bonded to Si; its sort is unchecked against measurements", "r²SCAN": -3.54, "RPBE": -3.58, "PBEsol": -3.47}], "agreement": {"margin": 0.1, "all methods": {"on_each_member's_sign": {"agree": 5, "disagree": 0}, "on_each_pair's_order": {"agree": 8, "disagree": 0, "too_close_to_tell": 2}}, "RPBE against r²SCAN": {"on_each_member's_sign": {"agree": 5, "disagree": 0}, "on_each_pair's_order": {"agree": 8, "disagree": 0, "too_close_to_tell": 2}, "mean_difference": -0.086, "mean_absolute_difference_as_percent_of_the_mean_size": 2.9, "mean_absolute_difference_in_changes_between_members_as_percent_of_their_mean_size": 4.9}, "PBEsol against r²SCAN": {"on_each_member's_sign": {"agree": 5, "disagree": 0}, "on_each_pair's_order": {"agree": 8, "disagree": 0, "too_close_to_tell": 2}, "mean_difference": 0.004, "mean_absolute_difference_as_percent_of_the_mean_size": 1.2, "mean_absolute_difference_in_changes_between_members_as_percent_of_their_mean_size": 9.4}}}, {"quantity": "shift from the substrate's own line, of a surface atom that the species has changed, in eV", "methods_and_checks": ["Plane-wave PAW DFT in VASP 6.6.1, as the difference of total energies with and without a core hole, corrected on a surface for the hole's periodic images. Each functional takes the same structure, which r²SCAN+rVV10 in our DFT code relaxed, mostly from a learned potential's proposal. Each element's binding energies are tied to one measured line, so the functionals' agreement on their size shows little, and it's their changes between members that test them. The runs have a frozen core, and on our test molecules r²SCAN's 2p shifts of Al, Si, P and S were on average 6 to 7% larger than all-electron PySCF's, by up to 0.6 eV, and some metals' were off by as large a share or more. A small shift whose initial- and final-state parts nearly cancel can be off by a larger one. A member with unlike atoms of an element gives the sort that its note names. Unless the quantity names an element, that atom can be of another element from one member to the next, as the one that binds comes first. Outside metals each face has its own zero, its vacuum level, so a change of binding energy between faces includes that of their potentials, and spectra wouldn't show it as it stands. Members can differ in their site and coverage, and their own records have the known errors."], "members": [{"member": "bare C54-TiSi₂(001)", "note": "2p3/2 of surface Ti bonded to 8 Si, and to F of the species; its sort is unchecked against measurements", "r²SCAN": 0.68, "RPBE": 0.63, "PBEsol": 0.63}, {"member": "bare CoSi₂(111), ending in a Si–Co–Si trilayer", "note": "2p3/2 of surface Co bonded to 7 Si, and to Si of the species; its sort is unchecked against measurements", "r²SCAN": 0.03, "RPBE": 0.01, "PBEsol": 0.02}, {"member": "bare NiSi(010), in the setting Pnma, whose b is the shortest axis", "note": "2p3/2 of surface Si bonded to 4 Ni and Si, and to Si of the species; its sort is unchecked against measurements", "r²SCAN": -0.56, "RPBE": -0.55, "PBEsol": -0.5}, {"member": "bare NiAl(110)", "note": "2p3/2 of surface Ni bonded to 6 Al and 4 Ni, and to Si of the species; its sort is unchecked against measurements", "r²SCAN": 0.32, "RPBE": 0.28, "PBEsol": 0.26}, {"member": "bare RuAl(110)", "note": "3d5/2 of surface Ru bonded to 6 Al and 4 Ru, and to Si of the species; its sort is unchecked against measurements", "r²SCAN": 0.07, "RPBE": 0.05, "PBEsol": 0.04}], "agreement": {"margin": 0.1, "all methods": {"on_each_member's_sign": {"agree": 3, "disagree": 0, "too_close_to_tell": 2}, "on_each_pair's_order": {"agree": 9, "disagree": 0, "too_close_to_tell": 1}}, "RPBE against r²SCAN": {"on_each_member's_sign": {"agree": 3, "disagree": 0, "too_close_to_tell": 2}, "on_each_pair's_order": {"agree": 9, "disagree": 0, "too_close_to_tell": 1}, "mean_difference": -0.024, "mean_absolute_difference_as_percent_of_the_mean_size": 8.4, "mean_absolute_difference_in_changes_between_members_as_percent_of_their_mean_size": 5.1}, "PBEsol against r²SCAN": {"on_each_member's_sign": {"agree": 3, "disagree": 0, "too_close_to_tell": 2}, "on_each_pair's_order": {"agree": 9, "disagree": 0, "too_close_to_tell": 1}, "mean_difference": -0.018, "mean_absolute_difference_as_percent_of_the_mean_size": 12.7, "mean_absolute_difference_in_changes_between_members_as_percent_of_their_mean_size": 10.1}}}]}